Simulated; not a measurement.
{"formula": "YbAl2", "space_group": "Fd-3m", "property": "relaxed structure and ground state", "method": {"name": "r²SCAN-L", "program": "VASP 6.6.1", "in_general": "The crystal is relaxed with density functional theory in VASP, a plane-wave PAW code, using r²SCAN-L, a meta-GGA functional that takes the density's Laplacian in place of the orbitals' kinetic energy, with spin. DFT starts from a learned potential's guess (PET-MAD or PET-OMat) where that lies near the starting structure, and from the starting structure too where the guess goes far. A few collinear magnetic orders are tried wherever a moment survives, and the relaxation keeps the starting symmetry unless such an order lowers it. All this is at 0 K, for perfectly ordered crystals, without zero-point energy, spin–orbit coupling, a Hubbard U or long-range dispersion forces. VASP gives the energies, forces and stresses, and our own optimiser moves the atoms and the cell, with the stress corrected for the finite cutoff. With moments it converges badly in VASP at these settings. In our tests on 16 small magnets a tenth of its runs failed, and only four crystals had a result after four or more hours on 16 CPUs. Four elements that it doesn't take here converged in it to energies that seem too low by over 0.1 eV per atom, and a compound could do the same.", "caveats": ["In our tests this functional took one or more elements, which it isn't run on, to energies that seem too low by over 0.1 eV per atom. A compound could do the same."]}, "values": {"volume_Å3_per_atom": 19.71, "density_g_per_cm3": 6.37, "formation_energy_eV_per_atom": -0.478, "band_gap_eV": 0.0, "magnetic_order": "none"}, "structure": {"origin_choice": 2, "cell": {"a": 7.792}, "sites": [["Yb", "8a", 0.125, 0.125, 0.125], ["Al", "16d", 0.5, 0.5, 0.5]], "relaxed_in": "r²SCAN-L", "starting_structure": "a calculated one from the Materials Project", "before_relaxation": {"space_group": "Fd-3m", "origin_choice": 2, "cell": {"a": 7.973}, "sites": [["Yb", "8a", 0.125, 0.125, 0.125], ["Al", "16d", 0.5, 0.5, 0.5]]}}, "notes_on_the_results": {"notes": ["Relaxed YbAl₂: space group Fd-3m, 6 atoms in the primitive cell, 19.71 Å³ per atom, 6.37 g/cm³", "Neighbours: Yb has 12 Al at 3.23 Å and 4 Yb at 3.37 Å. Al has 6 Al at 2.75 Å and 6 Yb at 3.23 Å [icosahedron].", "Formation energy: −0.478 eV per atom, from fcc Yb (space group Fm-3m) and fcc Al (space group Fm-3m).", "Yb's 4f electrons are in the valence. Functionals often place such levels poorly, and we haven't tested r²SCAN-L on them.", "Magnetism: no moments. No lower state came from starting with parallel spins.", "Band gap (r²SCAN-L): none, so it is a metal. The density of states at the Fermi level, averaged over about 0.1 eV, is 0.88 per eV per atom."]}, "run_times": {"this_calculation": ["VASP, r²SCAN-L single point, 4 runs (6 atoms): from 84 s (6×6×6 k-mesh, light settings) to 9.9 min (4×4×4 k-mesh, spin-polarised, light settings) on 4 vCPUs (AMD EPYC), summing to 18 min.", "The learned potential PET-OMat, finite-difference Hessian to precondition DFT's relaxation (6 atoms): 9 s on 4 vCPUs (AMD EPYC).", "VASP, r²SCAN-L relaxation (6 atoms, 6×6×6 k-mesh, 6 steps): 7.8 min on 16 vCPUs (AMD EPYC).", "VASP, r²SCAN-L single point with band energies (6 atoms, 7×7×7 k-mesh, bands at 45 k-points): 4.9 min on 4 vCPUs (AMD EPYC).", "Together these used 3.6 vCPU-hours."]}}